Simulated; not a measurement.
{"formula": "Ba2BiScTi2O9", "space_group": "Cmmm", "property": "relaxed structure and formation energy", "method": {"name": "r²SCAN", "program": "dft", "known_error": "On oxides and halides in our tests, it missed measured formation enthalpies by 0.07 eV per atom and volumes by 1% on average. Its competing phases and elements may have used any of our builds. Put on one zero, their energies agreed within 0.13 meV per atom in nine of ten, but about one magnetic run in fifty ended in another state."}, "notes": ["A learned potential took the relaxation's first steps, and DFT finished it. No distortion of lower symmetry was looked for, except any that an order of spins or orbitals brings, so the crystal may be unstable against one.", "The values with spin–orbit coupling rest on a further run, with no atom moved. All the others leave it out. In our tests on four compounds of Pb, formation energies lay 0.12 eV per atom below measured enthalpies on average without the coupling, and 0.03 below with it.", "The hull is built from a list of measured and predicted phases of these elements, in the same method. Most of those were relaxed by a learned potential and then loosely by DFT, which in a few left the potential's cell as it was.", "In our tests the cohesive energies of 22 transition metals missed by 0.4 eV per atom on average, and a compound carries its elements' errors in proportion.", "Without spin–orbit coupling, which lowers free atoms of Tl, Pb, Bi and Po, the cohesive energy is too high.", "A label such as O1 counts that element's sites, in the structure's order.", "Our list of phases has no other structure of this formula, so none was compared.", "The relaxed crystal is itself among the listed phases, one from the Materials Project.", "With spin–orbit coupling a gap in r²SCAN is usually too narrow, so it needn't be nearer the real one than the gap without."], "values": {"formation_energy_eV_per_atom": -3.042, "energy_above_hull_meV_per_atom": 87, "cohesive_energy_eV_per_atom": 6.06, "band_gap_eV": 2.62, "gap_is_direct": false, "least_direct_gap_eV": 2.8, "density_g_per_cm3": 6.6, "volume_Å3_per_atom": 12.88, "magnetic_order": "none", "formation_energy_with_spin_orbit_eV_per_atom": -3.01, "band_gap_with_spin_orbit_eV": 1.95, "least_direct_gap_with_spin_orbit_eV": 2.32, "dimensions_of_bonding": 3, "is_polar": false, "nearest_neighbours_Å": {"Ti–O": 1.92, "Sc–O": 2.0, "Bi–O": 2.75, "Ba–O": 2.82}, "neighbours": {"Ba": "12 O at 2.82 to 2.90 Å [BaO₁₂ cuboctahedron]", "Bi": "12 O (2 at 2.75, 8 at 2.77 and 2 at 2.86 Å) [BiO₁₂ cuboctahedron]", "Sc": "6 O (2 at 2.00 and 4 at 2.09 Å) [ScO₆ octahedron, angles 84 to 96°]", "Ti": "6 O (2 at 1.92, 2 at 2.00 and 2 at 2.01 Å) [TiO₆ octahedron]", "O1": "2 Sc at 2.00 Å (180° apart), 2 Ba at 2.82 Å and 2 Bi at 2.86 Å", "O2": "2 Ti at 2.01 Å (180° apart) and 4 Ba at 2.83 Å", "O3": "2 Ti at 2.00 Å (177° apart), 1 Bi at 2.75 Å and 3 Ba (2 at 2.86 and 1 at 2.87 Å)", "O4": "1 Ti at 1.92 Å, 1 Sc at 2.09 Å (Ti–O–Sc 175°), 2 Bi at 2.77 Å and 2 Ba at 2.90 Å"}, "shortest_distances_of_other_pairs_Å": {"Bi–Ti": 3.44, "Ba–Sc": 3.46, "Ba–Ti": 3.46, "Bi–Sc": 3.49}, "lowest_mixture_of_other_formulas": [{"formula": "BaTiO3", "space_group": "R3m", "share_of_atoms": 0.667, "formation_energy_eV_per_atom": -3.408, "structure_is_from": "the Materials Project"}, {"formula": "Bi2O3", "space_group": "P2_1/c", "share_of_atoms": 0.167, "formation_energy_eV_per_atom": -1.284, "structure_is_from": "the Materials Project"}, {"formula": "Sc2O3", "space_group": "Ia-3", "share_of_atoms": 0.167, "formation_energy_eV_per_atom": -3.857, "structure_is_from": "the Materials Project"}], "energy_above_that_mixture_meV_per_atom": 87}, "structure": {"cell": {"a": 5.712, "b": 16.889, "c": 4.007}, "sites": [["Ba", "4i", 0, 0.3331, 0], ["Bi", "2a", 0, 0, 0], ["Sc", "2c", 0.5, 0, 0.5], ["Ti", "4j", 0, 0.1659, 0.5], ["O", "2b", 0.5, 0, 0], ["O", "4f", 0.25, 0.25, 0.5], ["O", "4i", 0, 0.1631, 0], ["O", "8q", 0.2294, 0.0831, 0.5]], "relaxed_in": "r²SCAN", "before_relaxation": {"source": "a calculated one from the Alexandria database", "space_group": "Cmmm", "cell": {"a": 5.765, "b": 17.046, "c": 4.046}, "sites": [["Ba", "4i", 0, 0.333, 0], ["Bi", "2a", 0, 0, 0], ["Sc", "2c", 0.5, 0, 0.5], ["Ti", "4j", 0, 0.1656, 0.5], ["O", "2b", 0.5, 0, 0], ["O", "4f", 0.25, 0.25, 0.5], ["O", "4i", 0, 0.1627, 0], ["O", "8q", 0.2297, 0.083, 0.5]]}}, "notes_on_the_results": {"notes": ["Through its 12 O, Ba shares faces with 4 Ba, 2 Bi, 2 Sc and 6 Ti, and corners with 7 Ba and 5 Bi. Through its 12 O, Bi shares faces with 4 Ba, 2 Bi, 4 Sc and 4 Ti, and corners with 10 Ba and 2 Bi. Through its 6 O, Sc shares faces with 4 Ba and 4 Bi, and corners with 2 Sc (Sc–O–Sc 180°) and 4 Ti. Through its 6 O, Ti shares faces with 6 Ba and 2 Bi, and corners with 2 Sc and 4 Ti (Ti–O–Ti 177 to 180°).", "The formation energy is relative to bcc Ba, rhombohedral Bi, hcp Sc (ferromagnetic in r²SCAN, unlike the real metal; the moments lower that metal by about 40 meV per Sc atom), ω-Ti (lower in r²SCAN than its usual form) and O₂ molecules.", "No moments survive from a start with parallel spins.", "The band gap is indirect, from the zone-boundary point k = (0, 1, 0.5) to a point near k = (0.5, 0.5, 0.14). The least direct gap lies at a point near k = (0.06, 0.13, 0.5). Here k is in the reciprocal axes of the conventional cell.", "Without spin–orbit coupling, a wide gap in r²SCAN of an oxide of Bi is typically within about 10% of the measured edge of absorption."]}, "run_times": {"relaxation_and_ground_state": ["The learned potential PET-MAD, first guess at the structure, which DFT may not use (15 atoms): 16 s on 4 vCPUs (AMD EPYC).", "r²SCAN single point, 3 runs (15 atoms): from 9 s (32 k-points) to 16 s (224 k-points) on 4 vCPUs (AMD EPYC), summing to 41 s.", "r²SCAN relaxation (15 atoms, 48 k-points, 6 steps): 18 s on 4 vCPUs (AMD EPYC).", "r²SCAN single point with band energies (15 atoms, 48 k-points, bands at 79 k-points): 9 s on 16 vCPUs (AMD EPYC).", "r²SCAN single point with band energies, 4 runs (15 atoms, 48 k-points): from 11 s (bands at 5 k-points) to 17 s (bands at 64 k-points) on 4 vCPUs (AMD EPYC), summing to 54 s.", "r²SCAN+SOC single point with band energies, 2 runs (15 atoms, 32 k-points): 10 s (bands at 12 k-points) and 18 s (with a search for the band edges over many further k-points) on 16 vCPUs (AMD EPYC).", "Together these used 18 vCPU-minutes."]}}